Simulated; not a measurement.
{"formula": "InAlP2S8", "space_group": "P222", "property": "phonon spectrum", "method": {"name": "harmonic phonons by finite displacements in r²SCAN+rVV10", "program": "Our DFT code for the forces and phonopy 4.13 for the interpolation, with our own scripts for the force constants and sums", "known_error": "In our tests of r²SCAN, 11 of 136 crystals with a measured structure had an imaginary mode, and in 7 crystals whose lowest mode was at 20i to 73i cm⁻¹, VASP's lay within 9 cm⁻¹ of it."}, "notes": ["The force constants are from frozen waves at 8 distinct wavevectors, on a superlattice that is at least 11 Å across.", "The LO–TO splitting is from Born charges and ε∞ found by perturbation theory in our DFT code with r²SCAN.", "The optical frequencies at Γ are without the shift of the longitudinal modes.", "The zone's boundary is listed only where a wave doubles the cell.", "The dispersion's lines are in the reciprocal axes of the conventional cell, and run from Γ up to the wave that doubles the primitive cell. A point with * is interpolated, which is least sure for the lowest branches, and can make a real mode imaginary. At ζ = 0 the longitudinal modes have their shift for that direction.", "A negative frequency is an imaginary one.", "Wavevectors q are in the reciprocal axes of the conventional cell.", "The remaining notes are on the crystal's structure and ground state.", "The gap in r²SCAN+rVV10 is typically 20 to 30% too narrow, by our tests."], "caution": "Some of these results are doubtful; see the notes after them.", "structure": {"cell": {"a": 5.658, "b": 6.095, "c": 9.413}, "sites": [["In", "1a", 0, 0, 0], ["Al", "1g", 0, 0.5, 0.5], ["P", "1c", 0, 0.5, 0], ["P", "1h", 0.5, 0.5, 0.5], ["S", "4u", 0.2125, 0.2977, 0.122], ["S", "4u", 0.276, 0.3012, 0.6146]], "relaxed_in": "r²SCAN+rVV10", "starting_structure": "a calculated one, made by putting other elements into a structure from the Materials Project or the Crystallography Open Database and relaxing it with the learned potential PET-OMat"}, "values": {"has_imaginary_modes": true, "most_imaginary_frequency_cm-1": -12, "most_imaginary_at": "q = (1/2, 0, 0)", "highest_frequency_cm-1": 599, "optical_frequencies_at_gamma_cm-1": [34, 38, 52, 62, 66, 85, 89, 130, 136, 137, 150, 195, 196, 210, 217, 249, 304, 305, 334, 341, 350, 367, 380, 404, 408, 426, 450, 528, 530, 534, 561, 585, 595], "highest_longitudinal_frequency_at_gamma_cm-1": 599, "frequencies_at_zone_boundary_cm-1": {"q = (1/2, 0, 0)": [-12, 28, 33, 50, 62, 75, 80, 84, 84, 91, 96, 132, 140, 197, 200, 202, 222, 227, 227, 249, 303, 307, 333, 367, 390, 392, 401, 408, 416, 525, 532, 534, 548, 569, 573, 590], "q = (0, 1/2, 0)": [-5, 23, 28, 32, 38, 56, 56, 86, 91, 130, 133, 136, 143, 160, 195, 196, 196, 213, 217, 301, 306, 341, 350, 365, 367, 380, 404, 414, 425, 450, 529, 534, 557, 561, 592, 598], "q = (0, 0, 1/2)": [5, 25, 30, 31, 35, 39, 60, 69, 76, 99, 127, 134, 145, 148, 195, 198, 211, 215, 249, 304, 305, 334, 341, 350, 367, 381, 404, 408, 426, 450, 530, 534, 537, 569, 584, 594], "q = (0, 1/2, 1/2)": [18, 28, 31, 40, 44, 48, 64, 66, 97, 124, 136, 142, 145, 153, 195, 197, 200, 211, 215, 302, 306, 341, 350, 364, 365, 380, 404, 414, 425, 450, 532, 533, 560, 562, 592, 595], "q = (1/2, 0, 1/2)": [20, 30, 31, 58, 65, 68, 70, 82, 84, 93, 100, 130, 144, 194, 198, 204, 222, 227, 228, 249, 303, 307, 333, 367, 389, 393, 401, 408, 416, 524, 532, 539, 542, 569, 574, 586], "q = (1/2, 1/2, 0)": [35, 46, 50, 67, 71, 72, 75, 85, 90, 93, 128, 138, 150, 196, 196, 200, 203, 221, 226, 229, 304, 306, 361, 365, 388, 393, 401, 413, 415, 529, 539, 541, 548, 577, 578, 580], "q = (1/2, 1/2, 1/2)": [37, 38, 49, 68, 68, 72, 80, 84, 93, 95, 127, 140, 150, 192, 198, 199, 204, 221, 226, 229, 304, 306, 361, 365, 388, 393, 401, 413, 415, 529, 540, 541, 549, 577, 577, 580]}, "dispersion_cm-1": {"(ζ, 0, 0)": {"ζ = 0": [0, 0, 0, 34, 38, 52, 63, 66, 85, 90, 130, 136, 137, 150, 195, 196, 210, 217, 249, 304, 305, 334, 342, 350, 367, 380, 404, 408, 426, 502, 528, 530, 546, 561, 585, 599], "ζ = 1/4*": [7, 21, 29, 37, 57, 68, 71, 81, 93, 110, 115, 116, 136, 147, 196, 198, 217, 223, 249, 292, 303, 307, 334, 367, 378, 386, 403, 408, 421, 518, 526, 531, 547, 564, 580, 595], "ζ = 1/2": [-12, 28, 33, 50, 62, 75, 80, 84, 84, 91, 96, 132, 140, 197, 200, 202, 222, 227, 227, 249, 303, 307, 333, 367, 390, 392, 401, 408, 416, 525, 532, 534, 548, 569, 573, 590]}, "(0, ζ, 0)": {"ζ = 0": [0, 0, 0, 35, 38, 52, 62, 66, 85, 89, 130, 136, 137, 150, 195, 196, 210, 217, 265, 304, 305, 334, 341, 350, 380, 384, 404, 408, 426, 450, 528, 534, 546, 561, 595, 597], "ζ = 1/4*": [7, 16, 33, 34, 48, 56, 60, 78, 88, 100, 130, 135, 138, 150, 195, 196, 210, 217, 239, 302, 306, 341, 347, 350, 379, 380, 404, 411, 425, 450, 528, 534, 552, 561, 593, 597], "ζ = 1/2": [-5, 23, 28, 32, 38, 56, 56, 86, 91, 130, 133, 136, 143, 160, 195, 196, 196, 213, 217, 301, 306, 341, 350, 365, 367, 380, 404, 414, 425, 450, 529, 534, 557, 561, 592, 598]}, "(0, 0, ζ)": {"ζ = 0": [0, 0, 0, 34, 38, 52, 62, 69, 85, 89, 133, 136, 137, 150, 195, 196, 210, 217, 249, 304, 305, 334, 341, 350, 367, 381, 404, 408, 426, 450, 530, 534, 537, 570, 585, 595], "ζ = 1/4*": [4, 14, 18, 34, 35, 48, 61, 69, 79, 96, 129, 135, 141, 149, 196, 197, 211, 216, 249, 304, 305, 334, 341, 350, 367, 381, 404, 408, 425, 450, 530, 534, 537, 569, 585, 595], "ζ = 1/2": [5, 25, 30, 31, 35, 39, 60, 69, 76, 99, 127, 134, 145, 148, 195, 198, 211, 215, 249, 304, 305, 334, 341, 350, 367, 381, 404, 408, 426, 450, 530, 534, 537, 569, 584, 594]}}, "density_of_states": {"bin_width_cm-1": 40, "percent_of_modes": [8, 13, 9, 9, 6, 8, 2, 7, 3, 8, 8, 1, 1, 9, 8], "percent_imaginary": "<0.1"}, "mean_frequency_cm-1": null, "zero_point_energy_meV_per_atom": null, "vibrational_entropy_J_per_K_mol_atoms": null, "isochoric_heat_capacity_J_per_K_mol_atoms": null}, "ground_state": {"method": "r²SCAN+rVV10", "program": "our DFT code", "energy_above_hull_meV_per_atom": 67, "magnetic_order": "none"}, "notes_on_the_results": {"notes": ["There are imaginary modes at 2 of the 8 wavevectors that were calculated. The lowest calculated mode is 12i cm⁻¹ at q = (1/2, 0, 0). It has 58% of its kinetic energy on S and 32% on In. S moves furthest. So the crystal would probably distort at 0 K, unless zero-point motion prevents it. Heat can make such a structure stable, which harmonic phonons can't show.", "The sums over the modes don't count as values, since they need every mode to be real. With every imaginary mode taken as a real one of the same size, the sums over the zone give a mean frequency of 269 cm⁻¹, a zero-point energy of 50.0 meV per atom, and at 298 K an entropy of 29.0 and a heat capacity of 20.9 J/(K·mol of atoms). The lowest gap in the spectrum runs from 393 to 401 cm⁻¹."]}, "run_times": {"this_property": ["Our DFT code, r²SCAN+rVV10 single point (12 atoms, 64 k-points): 25 s on 4 vCPUs (AMD EPYC).", "Our DFT code, r²SCAN+rVV10 single point, 90 runs: from 7 s (12 atoms, 64 k-points) to 26 s (24 atoms, 32 k-points) on 16 vCPUs, summing to 18 min.", "Our DFT code, r²SCAN DFPT permittivity and Born charges with their ground state (12 atoms, 48 k-points, further k-points of its own for the field's response): 12 s on 16 vCPUs (AMD EPYC).", "phonopy, phonon spectrum and thermal properties from given force constants (12 atoms): 3 s on 4 vCPUs (AMD EPYC).", "phonopy, phonon density of states from given force constants (12 atoms): 2 s on 4 vCPUs (AMD EPYC).", "phonopy, phonon dispersion from given force constants (12 atoms): 2 s on 4 vCPUs (AMD EPYC).", "Together these used 4.9 vCPU-hours."]}}